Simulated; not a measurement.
{"step": "SiIOH* → SiOH* + I*", "face": "tetragonal MoSi₂(110)", "about": "Part of a network of reactions for the thermal atomic layer deposition of MoSi2 on itself. The slab was cut from the crystal at rev-vdW-DF2's lattice (a = 3.215, c = 7.867 Å), and is 6.8 Å thick, with its lowest 50% of atoms held and Mo and Si outermost. In rev-vdW-DF2 its surface energy is 8% above that of the lowest face that was tried, (112), at chemical potentials midway between those of the film's equilibria with its two neighbouring solids. In rev-vdW-DF2's tests of this slab with Cl, CO and an adatom, a finer k-mesh than the energies' moved an energy of adsorption by up to 0.005 eV (0.2%), a wider cell (where the site was the same) by 0.007 eV (0.3%), and more held layers by 0.04 eV (2.1%), where the percentages are of those energies' mean size. The film is taken to be this form of the crystal, though it may grow in another, or be amorphous.", "method": "Plane-wave PAW DFT in our DFT code. rev-vdW-DF2 made the structures and vibrations, from starts that learned potentials proposed, and r²SCAN+rVV10, optB88-vdW and RPBE are single points on those structures. optB88-vdW is close kin to rev-vdW-DF2, so their agreement shows little, and RPBE has no dispersion, so it binds large fragments too weakly. A star marks what is adsorbed. Each fragment is alone in its cell on a clean face, where a film that grows is crowded and rough. Energies are electronic, with no zero-point energy unless they say so. The slab is Mo28Si56, with its lowest 42 atoms held, in a cell of 1.25 nm² by 22.5 Å, with a dipole correction. Its k-mesh is 2×2 shifted for structures and 3×3 for energies, which are extrapolated from a Gaussian smearing of 0.2 eV. Each energy had a search for lower electronic states. rev-vdW-DF2's also tested for a magnet, and the other methods have spin only where it found one. Wavenumbers are with the slab held still, so by the reduced mass the stretch of a bond to one of its atoms is too low, by up to about half where that atom is much the lighter. Reactants and products are each at their lowest found, and apart, from runs that aren't among those timed here. Atoms count as bonded within 1.22 times the sum of their covalent radii plus 0.1 Å, and hollows of different stacking aren't told apart.", "search": "The learned potential PET-MAD began 18 scans and 40 guesses with the bonds half made, and refined the lowest, which it also tried at 24 other places. Another learned potential climbed from 32 copies of the lowest tops. DFT tried 3 of the lowest paths, and a lower one may exist. Moves between sites and conformers are taken to be faster than the step. One calculator jumped between all these structures, which is the likely cause of any warning on its trajectory's energy.", "known_errors": ["Against 15 barriers of small molecules on Ru, Rh, Ir and NiAl, derived from measurements (three are those of functionals that match molecular beams, one of them RPBE), the mean absolute error was 0.41 eV (46% of the mean size) in rev-vdW-DF2, 0.50 (55%) in r²SCAN+rVV10, 0.35 (39%) in optB88-vdW and 0.16 (18%) in RPBE. On average rev-vdW-DF2 put the 7 from the gas 0.56 eV (77%) too low, the 5 splittings on the surface 0.29 eV (31%) too low and the 3 recombinations 0.28 eV (22%) too high. In rev-vdW-DF2, 29 differences between them of over 0.2 eV (0.87 on average) were 58% off, and 86% had the right sign. So rev-vdW-DF2 missed our pass mark (0.2 eV and 25%, with differences under 50% off and 85% right in sign). RPBE met it. Trends between faces are barely tested. No measured case had a halogen, a precursor or a large ligand, or was on Mo or a silicide.", "A random 162 steps were searched again on PET-MAD alone, about three times as hard and from another seed. In rev-vdW-DF2 its top was over 0.1 eV lower (about 14% of a typical barrier) in 24, and that much higher in 11. Only 10 of the lower ones were converged saddles that lead to the products, and those were at most 0.5 eV lower.", "As a test of the program alone, VASP made r²SCAN+rVV10 single points on the same structures for 1099 steps of smaller fragments without spin. Its barriers differed from our DFT code's by a mean 0.004 eV (0.6% of their mean size), and by at most 0.03."], "outcome": "The top is a saddle that was converged on DFT's forces, with a negative curvature along its mode. DFT relaxations from its two sides gave the structures before and after it. Those could stop at 0.05 eV/Å, so either may be a shelf and no true minimum.", "top_above_the_reactants_eV": {"rev-vdW-DF2": 0.0, "r²SCAN+rVV10": -0.01, "optB88-vdW": 0.0, "RPBE": 0.0, "range": "0.01 eV, of values near zero (0.01 eV without RPBE)"}, "reaction_energy_eV": {"rev-vdW-DF2": -0.16, "r²SCAN+rVV10": -0.26, "optB88-vdW": -0.2, "RPBE": -0.25, "range": "0.10 eV, 46% of their mean size (0.10 eV without RPBE)", "signs": "agree"}, "rates": {"about": "By transition-state theory, at kT/h over the highest in free energy of the top and the two sides, with no tunnelling, diffusion or count of equivalent paths. Where two fragments meet, a constant is per site, and is to be multiplied by both coverages. The adsorbate's atoms vibrate harmonically on a rigid slab, with imaginary modes and those under 50 cm⁻¹ raised to that, which understates the entropy of what is loosely bound.", "°C": [200, 300, 400], "forward": {"rev-vdW-DF2_zero_point_change_to_the_top_eV": -0.01, "rev-vdW-DF2_prefactor_over_the_top_at_300_°C_per_s": "2.0e+12", "log10_rate_constant_per_s": {"rev-vdW-DF2": [12.4, 12.4, 12.4], "r²SCAN+rVV10": [12.4, 12.4, 12.4], "optB88-vdW": [12.4, 12.4, 12.4], "RPBE": [12.4, 12.4, 12.4], "range": [0.0, 0.0, 0.0], "range_without_RPBE": [0.0, 0.0, 0.0]}}, "backward": {"rev-vdW-DF2_zero_point_change_to_the_top_eV": -0.01, "rev-vdW-DF2_prefactor_over_the_top_at_300_°C_per_s": "2.2e+12", "log10_rate_constant_per_s": {"rev-vdW-DF2": [10.7, 11.0, 11.2], "r²SCAN+rVV10": [9.8, 10.3, 10.6], "optB88-vdW": [10.3, 10.7, 11.0], "RPBE": [9.8, 10.3, 10.6], "range": [0.9, 0.7, 0.6], "range_without_RPBE": [0.9, 0.7, 0.6]}}}, "in_rev-vdW-DF2": {"apart": {"SiIOH*": "Si to 1 Mo and 2 Si; I to 1 Mo", "I*": "I to 1 Mo", "SiOH*": "Si to 2 Mo and 2 Si"}, "along_the_path": {"before": {"eV_against_the_top_on_the_structures_mesh": 0.0, "parting_Si3–I4_Å": 2.82, "bonded": "Si to 1 Mo and 2 Si; I to 1 Mo"}, "top": {"eV_against_the_top_on_the_structures_mesh": 0.0, "parting_Si3–I4_Å": 2.91, "bonded": "Si to 1 Mo and 2 Si; I to 1 Mo"}, "after": {"eV_against_the_top_on_the_structures_mesh": -0.22, "parting_Si3–I4_Å": 3.79, "bonded": "Si to 2 Mo and 2 Si; I to 1 Mo"}}, "at_the_top": {"bonds_to_the_slab_Å": {"Si3–Si(s)": [2.37, 2.66], "Si3–Mo(s)": [2.48], "I4–Mo(s)": [2.87]}, "own_bonds_Å": {"O1–H2": 0.97, "O1–Si3": 1.66, "Si3–I4": 2.91}, "bader_charge_e": -0.29, "bader_charges_e": {"O1": -1.38, "H2": 0.57, "Si3": 0.87, "I4": -0.35}, "work_function_eV": {"clean": 4.45, "with_it": 4.61}, "d_band_centre_of_the_bonded_atoms_when_clean_eV": -0.11, "largest_move_of_a_slab_atom_Å": 0.18, "wavenumbers_cm-1": "35 51 68 101 110 143 202 226 258 774 857 3687", "structure_Å": "O1 0.00 0.00 3.34; H2 0.85 -0.43 3.55; Si3 -0.68 -0.42 1.89; I4 -3.26 0.65 2.69; Si(s) 1.18 0.05 0.04; Si(s) -1.44 0.69 -0.06; Mo(s) -0.58 -1.96 -0.05; Mo(s) -4.00 1.02 -0.06"}}, "doubts": ["Some of these results are doubtful; see the notes after them."], "notes_on_the_results": {"doubts": ["On a rigid slab the saddle has no imaginary mode, so its lowest one is left out of the rates."]}, "run_times": ["a search for a fragment's poses with the learned potential PET-MAD (88 atoms): 668 s on 16 vCPUs (AMD EPYC).", "a search for a step's saddles with the learned potential PET-MAD (88 atoms): 1,434 s on 16 vCPUs (Intel Xeon).", "rev-vdW-DF2 search for a saddle and its ends in our DFT code, with the learned potential PET-MAD choosing the steps, 2 runs (88 atoms): 392 to 1,269 s each on 16 vCPUs (Intel Xeon).", "rev-vdW-DF2 relaxation of a slab in our DFT code (84 atoms): 23 s on 16 vCPUs (AMD EPYC).", "rev-vdW-DF2 single point on a slab in our DFT code, with a search for lower electronic states, 3 runs (84 to 88 atoms): 35 to 324 s each on 16 vCPUs (AMD EPYC, Intel Xeon).", "r²SCAN+rVV10 single point on a slab in our DFT code, with a search for lower electronic states, 2 runs (84 to 88 atoms): 228 to 251 s each on 16 vCPUs (Intel Xeon).", "optB88-vdW single point on a slab in our DFT code, with a search for lower electronic states, 2 runs (84 to 88 atoms): 63 to 102 s each on 16 vCPUs (Intel Xeon).", "RPBE single point on a slab in our DFT code, with a search for lower electronic states, 2 runs (84 to 88 atoms): 33 to 101 s each on 16 vCPUs (AMD EPYC, Intel Xeon).", "searches for saddles and their ends with a learned potential, and not DFT (88 atoms): 20 s on one shared H100.", "rev-vdW-DF2 force constants of an adsorbate by finite differences in our DFT code (88 atoms): 563 s on 16 vCPUs (Intel Xeon)."]}